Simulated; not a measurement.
{"formula": "K2CaPbBr6", "space_group": "P2_1/c", "property": "electric field gradients and quadrupole couplings", "method": {"name": "r²SCAN+rVV10", "program": "dft", "known_error": "In our tests on 74 crystals, 83 quadrupole couplings of various elements lay typically 10% from the measured ones, and within 25% four times in five, though small ones can be far off."}, "notes": ["The gradients are for atoms at rest. Vzz is the tensor's principal value of largest size. A coupling is the size of eQVzz/h, for the isotope's tabulated quadrupole moment Q (Stone, IAEA, INDC(NDS)-0833, 2021). A site's number counts its element's sites in the structure's order.", "Spin–orbit coupling is left out, which can move the gradients at and beside Pb. In our tests it moved some heavy elements' by next to nothing, and Bi's in Bi₂Se₃ by over half.", "We haven't compared a gradient at Pb with measurement, so the known error doesn't cover it.", "The remaining notes are on the crystal's structure and ground state.", "Without spin–orbit coupling, the gap in r²SCAN+rVV10 of a halide of Tl or Pb is typically about 10% too narrow.", "With spin–orbit coupling a gap in r²SCAN+rVV10 is usually too narrow, so it needn't be nearer the real one than the gap without."], "caution": "Some of these results are doubtful; see the notes after them.", "structure": {"cell": {"a": 7.461, "b": 8.185, "c": 13.279, "beta": 123.97}, "sites": [["K", "4e", 0.2875, 0.0948, 0.7492], ["Ca", "2a", 0, 0, 0], ["Pb", "2d", 0.5, 0, 0.5], ["Br", "4e", 0.1142, 0.0393, 0.2439], ["Br", "4e", 0.2334, 0.6946, 0.0635], ["Br", "4e", 0.3784, 0.1821, 0.0612]], "relaxed_in": "r²SCAN+rVV10", "starting_structure": "a calculated one from the Alexandria database"}, "values": {"sites": {"K": {"Vzz_1e21_V_per_m2": -0.89, "asymmetry": 0.63, "isotope": "39K", "quadrupole_coupling_size_MHz": 1.29, "highest_NQR_line_MHz": 0.687}, "Ca": {"Vzz_1e21_V_per_m2": 0.4, "asymmetry": 0.04, "isotope": "43Ca", "quadrupole_coupling_size_MHz": 0.399, "highest_NQR_line_MHz": 0.086}, "Pb": {"Vzz_1e21_V_per_m2": 2.8, "asymmetry": 0.84}, "Br1": {"Vzz_1e21_V_per_m2": 12.2, "asymmetry": 0.39, "Vzz_axis": "towards a neighbouring Pb", "isotope": "79Br", "quadrupole_coupling_size_MHz": 91.4, "highest_NQR_line_MHz": 46.8}, "Br2": {"Vzz_1e21_V_per_m2": 12.3, "asymmetry": 0.09, "Vzz_axis": "at 25° to its shortest bond (to Ca)", "isotope": "79Br", "quadrupole_coupling_size_MHz": 91.5, "highest_NQR_line_MHz": 45.8}, "Br3": {"Vzz_1e21_V_per_m2": 13.0, "asymmetry": 0.07, "Vzz_axis": "towards a neighbouring Pb", "isotope": "79Br", "quadrupole_coupling_size_MHz": 97.0, "highest_NQR_line_MHz": 48.6}}}, "ground_state": {"method": "r²SCAN+rVV10", "program": "dft", "energy_above_hull_meV_per_atom": 17, "magnetic_order": "none"}, "notes_on_the_results": {"notes": ["By Löwdin's projections, Br1's p orbital along the axis of Vzz holds 1.75 electrons, and the two across it 1.91 each on average; Br2's p orbital along the axis of Vzz holds 1.75 electrons, and the two across it 1.91 each on average; Br3's p orbital along the axis of Vzz holds 1.75 electrons, and the two across it 1.91 each on average. These counts move charge from anions to cations, so they compare only between sites with like neighbours, and to about 0.03 electron. In our tests an imbalance of under 0.2 electron followed the gradient poorly.", "Where the asymmetry is near 1, Vzz's sign and axis say little."]}, "run_times": {"this_property": ["r²SCAN+rVV10 single point with electric field gradients (20 atoms, 60 k-points): 22 s on 16 vCPUs (Intel Xeon).", "r²SCAN+rVV10 single point (20 atoms, 60 k-points): 33 s on 16 vCPUs (Intel Xeon).", "Together these used 15 vCPU-minutes."]}}